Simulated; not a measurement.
{"formula": "SrCe2S4", "space_group": "I-42d", "property": "magnetic ordering temperature, exchange couplings and magnons", "method": {"name": "r²SCAN linear response, with a classical Monte Carlo", "program": "The DFT code and UppASD 6.0.2", "known_error": "Our tests had too few crystals with such spins to give its error."}, "notes": ["These values belong to the calculated collinear order, which may well not be the real one, and another order would have others.", "The spins are turned slightly, with all the electrons free to relax, and the energy is mapped on E = −Σ J e·e over pairs of unit vectors, so a positive J favours parallel spins.", "The response is on a k-mesh of 48 points, with 292 empty bands and a smearing of 0.05 eV.", "The Curie–Weiss temperature is much rougher than an ordering temperature, and can have the wrong sign where couplings compete.", "With the same couplings, quantum spins S would have mean-field and Curie–Weiss temperatures (S + 1)/S times as large as these classical ones.", "The remaining notes are on the crystal's structure and ground state.", "r²SCAN leaves the 4f electron of trivalent Ce at the Fermi level, which can make an insulator a metal. A partly filled 4f shell has several states in r²SCAN, and a calculation can end in one that is up to 0.1 eV per atom above the lowest.", "r²SCAN can choose the wrong magnetic order, or give one to a crystal that really has none."], "caution": "Some of these results are doubtful; see the notes after them.", "values": {"neel_temperature_K": null}, "structure": {"cell": {"a": 8.765, "c": 8.717}, "sites": [["Sr", "4a", 0, 0, 0], ["Ce", "8d", 0.3727, 0.25, 0.125], ["S", "16e", 0.0739, 0.1746, 0.3092]], "relaxed_in": "r²SCAN", "starting_structure": "a calculated one from the Materials Project"}, "ground_state": {"method": "r²SCAN", "program": "dft", "energy_above_hull_meV_per_atom": 0, "magnetic_order": "antiferromagnetic", "kind_of_order_is_decided_in_this_method": false}, "notes_on_the_results": {"notes": ["Because of the f moments of Ce, none of the figures below is given as a value.", "In this calculation it is an insulator. Its spins are Ce 1.00 μB, with what they induce around them. Spin–orbit coupling is left out, and the functional describes the f moments of Ce badly, so what follows may be far from the truth.", "The chief couplings in meV, each with the first atom's number of such neighbours and how their spins lie: Ce–Ce +0.23 (4 at 4.10 Å, 25% opposed), +0.03 (2 at 4.86 Å, half opposed), −0.02 (2 at 4.92 Å, half opposed), −0.05 (4 at 5.97 Å, 75% opposed), +0.01 (8 at 7.58 Å, half opposed), −0.01 (4 at 8.76 Å, opposed).", "All of one atom's couplings add up to: Ce +0.63 meV. In such a sum each counts as positive where it favours this order. The model fades them out between 7 and 14 Å, and each sum is of the faded ones, though the chief couplings are given whole. Pairs that the crystal's symmetry relates have different couplings in this order, which no Heisenberg model on a rigid lattice would give. The couplings are therefore averaged, and then add up to: Ce +0.57 meV. In the model, parallel spins lie 0.11 meV per spin below this order, with the structure held.", "Cooled in UppASD, the model ends in a spiral or canted state, 0.11 meV per spin below this order. That gain is 28.5% of the cooled state's energy. In that state the Ce–Ce pairs at 4.10 Å that are opposed in this order have a mean cosine of +1.00, and the Ce–Ce pairs at 5.97 Å that are opposed in this order have a mean cosine of +0.96. That is for the averaged couplings. With those that were calculated, a small turn lowers this order's energy markedly, so a canted state or another order may lie lower.", "In a classical Monte Carlo (UppASD) the cooled state orders at 1.4 K, against 3.1 K in mean field. That state isn't the collinear order that was calculated. Couplings from small turns may not hold so far from the calculated order, so they suggest only that turning some spins would lower it. In one direction the order has next to no stiffness, so the Monte Carlo's figure depends much on the shape of the sample that was simulated, and isn't given as a value. The Curie–Weiss temperature is +3.1 K for these classical spins.", "In our tests this response put near neighbours' couplings up to about 4 meV too far in favour of the order that it started from. With couplings as weak as these, that can decide whether the order is stable, and raise its temperature and its magnons' energies and speeds.", "The remaining notes are on the crystal's structure and ground state.", "The magnetic order is undecided, since the states that were compared may fill their orbitals differently.", "Beside the open 4f shell of trivalent Ce, the gap in r²SCAN usually opens at the 4f levels, and one of this size was typically a third of HSE06's in our tests."]}, "run_times": {"this_property": ["r²SCAN single point (28 atoms, 30 k-points, spin-polarised, light settings): 5.2 min on 16 vCPUs (Intel Xeon).", "r²SCAN single point with exchange couplings (28 atoms, 48 k-points, spin-polarised): 19 min on 32 vCPUs (Intel Xeon).", "UppASD, classical Heisenberg Monte Carlo temperature scan with the model's ground state (8 spins and 504 couplings per cell, supercells of some thousands of spins): 4.0 min on 16 vCPUs (AMD EPYC).", "Together these used 13 vCPU-hours."]}}